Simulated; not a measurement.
{"material": "amorphous La₂Si₂O₇", "defect": "interstitial Mg", "method": "These results are calculated by density functional theory, in the hybrid HSE06 unless a key names another functional. The film is modelled by 6 periodic cells, with no surface, which were chosen from 8 for a low energy, a wide gap and few dangling bonds. First the learned potential PET-MAD-S 1.6 quenched them from the melt at about 70 K/ps, with springs to keep hot anions from pairing. r²SCAN then aged each by keeping whichever of over 100 local disturbances lowered it, and r²SCAN+rVV10 relaxed it to zero stress. Plain r²SCAN then relaxed its atoms once more. Each site is a random hollow of a cell. The film only relaxes about the defect, and isn't melted or annealed with it, so an impurity that was there during growth may be bonded otherwise. The search can move the defect by a bond or more, and to another place at each charge. Our plane-wave PAW DFT code relaxed each charge at fixed volume and spin, first in r²SCAN (500 eV) from distorted starts and from the neighbouring charges' structures, and then in HSE06 (450 eV) from the best of those, at Γ. Spin–orbit coupling and zero-point motion are left out. Charged cells have Kumagai and Oba's correction, and vertical levels that of Gake et al., both in our own code, with the film's dielectric constants from perturbation theory in r²SCAN, at Γ in one to three of its cells. A carrier that is trapped away from the defect gets a point charge of its own, even in a neutral cell. Where such a neutral has one pair and no spin, the defect's point charge is shifted by the dipole of the ions' moves. With a distant carrier the correction is rough, and can be off by more than the error stated below.", "known_error": "In our tests, mostly on vacancies, H and main-group guests in oxides and nitrides, a site's thermodynamic level in HSE06 moved by 0.05 eV in VASP at the same structures (root mean square), by 0.2 in a cell four times as large, and by 0.2 with 60% more starts, which moved a mean of six sites by 0.1. Most hardly moved, and a few by 1 eV or more. Those starts moved HSE06's vertical levels by 0.4 eV, and formation energies in both HSE06 and r²SCAN by 0.2, apart from two sites in Si₃N₄. Where we compared them, HSE06's gaps of such cells lay from about 1.5 eV under measured ones (SiO₂ and AlN) to about 1 over (Nb₂O₅), so whether a level near an edge is in a real film's gap isn't settled.", "check_against_measurements": "In HSE06, eleven vertical levels in amorphous oxides were 0.9 eV from measured absorption, photoemission and detrapping energies (root mean square), which misses our bar of 0.6, though an absorption also has the attraction that these leave out. The error in a change was 1.2 eV, against 2.1 for predicting none. HSE06's thermodynamic levels in two silicate glasses failed against redox potentials in melts: under 80% of pairs were in order, and changes were worse than predicting none. A melt compensates each charge and these cells don't, and the errors follow the defect's charge, by about 1 eV for each unit.", "definitions": "A level is the Fermi level at which two relaxed charges are equal in energy, whatever barrier lies between them. A vertical level keeps the atoms of its first charge, and has no attraction between electron and hole. Each method's edges are its own highest filled and lowest empty levels of the same cell with nothing added. They can be tail states, and they and the film's own traps can lie on the miscoordinated atoms that a fast quench leaves. U is the level at which a charge gains an electron less that at which it loses one. It is given only at sites where every carrier is on or beside the defect, and the spin on the Mg changes in both steps with no bond between anions made or broken, so its mean needn't be the difference of the mean levels. A carrier counts as spread if under about half of it lies in a sphere of 15 atoms' volume. So small a cell can't hold a shallow, hydrogen-like state. A state with no unpaired electron is spin-restricted. Each method has its own state of each charge, which is the lowest that it found before any correction, except that one with a spread carrier has to be 0.7 eV lower to count, and one with a carrier trapped elsewhere 0.5 eV. Charges that weren't tried can be lower, as the film itself can trap further carriers. A bond is any contact within 0.45 Å of the covalent radii's sum that no third atom bridges at over 80°. But two cations, or two anions, that have two N or O neighbours in common count as bonded only if they share a filled orbital near the gap. Formation energies have the Fermi level at the method's own valence edge, and exchange atoms with hcp Mg. They leave out what the glass itself gained, where undoing the defect shows a gain. If the Mg held all the change, its formal valence would be the charge. An atom's spin or share is that in its Voronoi cell. Where a state lists contacts between the film's cations, two that have an N or O neighbour in common appear only if they share a filled orbital near the gap. A real bond can be missing from that list.", "charges_tried": ["+2", "+1", "0"], "site": "1 of 6", "place_angstrom": [4.03, 8.62, 9.06], "the_host_cells_atoms_by_number_of_bonds_in_r2scan": {"La": {"6": 1, "7": 9, "8": 8, "9": 2}, "O": {"2": 4, "3": 41, "4": 25}, "Si": {"4": 20}}, "structure_before_relaxing_made_from_the_r2scan_host": {"lattice_angstrom": [[11.653, -0.298, -0.091], [-0.302, 11.568, 0.179], [-0.093, 0.178, 11.72]], "positions_angstrom": {"La1": [3.05, 7.36, 1.51], "La2": [6.47, 0.7, 4.07], "La3": [3.47, 11.09, 6.94], "La4": [6.36, 5.7, 11.92], "La5": [8.95, 8.42, 9.09], "La6": [4.01, 3.7, 6.88], "La7": [3.03, 3.12, 10.58], "La8": [7.84, 4.84, 3.77], "La9": [9.63, 1.43, 6.59], "La10": [5.71, 7.01, 6.27], "La11": [9.17, 8.69, 0.76], "La12": [8.57, 8.97, 4.64], "La13": [1.83, 1.69, 4.44], "La14": [5.5, 8.92, 10.52], "La15": [0.8, 5.25, 5.15], "La16": [1.0, 9.19, 10.08], "La17": [8.25, 2.03, 0.75], "La18": [0.55, 9.43, 4.1], "La19": [9.4, 4.16, 9.6], "La20": [11.39, 0.55, 10.9], "O21": [3.84, 5.47, 2.42], "O22": [8.76, 4.33, 6.16], "O23": [4.44, 1.96, 8.68], "O24": [2.73, 4.1, 4.5], "O25": [10.22, 10.45, 3.8], "O26": [8.05, 2.73, 8.0], "O27": [0.82, 5.03, 11.79], "O28": [10.61, 6.12, 10.33], "O29": [3.31, 9.56, 11.32], "O30": [4.71, 10.83, 9.09], "O31": [1.0, 10.98, 5.93], "O32": [3.72, 4.87, 9.14], "O33": [5.69, 11.17, 6.44], "O34": [7.97, -0.02, 8.05], "O35": [0.23, 3.85, 2.39], "O36": [10.78, 2.97, 7.98], "O37": [6.52, 0.99, 10.16], "O38": [7.56, 9.22, 2.39], "O39": [1.23, 7.6, 6.42], "O40": [7.45, 6.61, 2.19], "O41": [8.63, 6.14, 8.18], "O42": [8.06, 11.12, 5.7], "O43": [10.46, 9.49, 10.63], "O44": [6.14, 7.95, 4.11], "O45": [10.28, 7.98, 2.83], "O46": [1.17, 2.32, 9.37], "O47": [5.41, 7.98, 1.34], "O48": [3.39, 6.13, 6.46], "O49": [8.51, 0.49, 2.81], "O50": [10.4, 10.99, 7.6], "O51": [1.55, 3.96, 7.16], "O52": [1.65, 11.4, 3.25], "O53": [1.45, 2.31, 0.5], "O54": [10.66, 6.03, 1.2], "O55": [1.34, 11.13, 11.65], "O56": [3.66, 11.09, 1.59], "O57": [4.09, 11.18, 4.22], "O58": [7.81, 4.11, 11.17], "O59": [0.66, 1.55, 6.87], "O60": [7.17, 2.53, 5.49], "O61": [6.12, 1.41, 1.72], "O62": [10.69, 6.03, 6.61], "O63": [3.95, 0.71, 10.83], "O64": [10.16, -0.5, 1.01], "O65": [0.85, 6.93, 3.27], "O66": [4.82, 3.41, 0.33], "O67": [7.3, 9.07, 7.2], "O68": [8.18, 6.73, 5.61], "O69": [11.04, 1.25, 2.76], "O70": [9.22, 3.16, 2.77], "O71": [10.53, 2.89, 11.73], "O72": [5.28, 4.91, 4.62], "O73": [1.35, 10.97, 8.48], "O74": [6.67, 3.88, 2.0], "O75": [4.08, 6.75, 11.0], "O76": [11.21, 8.07, 8.29], "O77": [10.62, 8.46, 5.73], "O78": [5.19, 7.18, 8.74], "O79": [3.65, 8.7, 6.68], "O80": [7.6, 7.63, 10.94], "O81": [2.58, 7.3, 8.74], "O82": [3.49, 1.66, 5.88], "O83": [9.09, 1.1, 10.24], "O84": [4.41, 2.93, 3.01], "O85": [7.55, 10.25, 10.46], "O86": [6.26, 4.59, 7.09], "O87": [11.2, 2.86, 4.73], "O88": [2.76, 9.1, 3.09], "O89": [10.27, 5.47, 3.82], "O90": [0.98, 7.61, 11.83], "Si91": [9.04, 5.86, 6.67], "Si92": [5.41, 2.85, 1.72], "Si93": [0.38, 3.47, 0.78], "Si94": [0.31, 11.45, 7.35], "Si95": [5.01, 0.74, 9.56], "Si96": [6.53, 7.95, 2.53], "Si97": [10.01, -0.03, 2.56], "Si98": [7.11, 10.66, 6.96], "Si99": [7.39, 3.51, 6.77], "Si100": [7.89, 0.19, 9.69], "Si101": [11.33, 7.54, 6.81], "Si102": [3.9, 6.44, 9.42], "Si103": [0.68, 2.85, 7.93], "Si104": [2.75, 7.46, 7.09], "Si105": [-0.1, 6.41, 11.7], "Si106": [10.93, 6.48, 2.76], "Si107": [3.11, 10.69, 3.06], "Si108": [4.08, 4.46, 3.64], "Si109": [2.93, 11.05, 11.85], "Si110": [10.71, 2.8, 3.18], "Mg111": [4.03, 8.62, 9.06]}}, "gap_in_hse06_ev": 6.17, "gap_in_r2scan_ev": 4.92, "levels": [{"charges": "+2/+1", "above_valence_edge_in_hse06_ev": 5.4, "below_conduction_edge_in_hse06_ev": 0.77, "above_valence_edge_in_r2scan_ev": 4.48}, {"charges": "+1/0", "above_valence_edge_in_hse06_ev": 4.4, "below_conduction_edge_in_hse06_ev": 1.76, "above_valence_edge_in_r2scan_ev": 3.96, "notes_on_hse06": ["Here a carrier lies mainly on the film's atoms beyond the defect's first neighbours at charge 0, in a trap that the film has anyway or that the defect made."]}, {"charges": "+2/0", "above_valence_edge_in_hse06_ev": 4.9, "below_conduction_edge_in_hse06_ev": 1.26, "above_valence_edge_in_r2scan_ev": 4.22, "notes_on_hse06": ["Here a carrier lies mainly on the film's atoms beyond the defect's first neighbours at charge 0, in a trap that the film has anyway or that the defect made."]}], "vertical_levels": [{"from_charge": "+1", "to_charge": "+2", "above_valence_edge_in_hse06_ev": 3.35, "below_conduction_edge_in_hse06_ev": 2.82}], "states_in_hse06": [{"charge": "+2", "unpaired_electrons": 0, "lowest_of_the_charges_tried_at_fermi_levels": "below 4.90 eV", "formation_energy_in_r2scan_ev": -7.13, "correction_included_in_hse06_ev": 0.58, "bonds_of_the_added_Mg": "O at 1.93, O at 1.95, O at 1.98, O at 2.07 Å", "other_minima": [{"uncorrected_energy_over_this_in_hse06_ev": 0.14, "unpaired_electrons": 0}], "unpaired_electrons_tried_in_either_method": [0], "starts": {"HSE06": 2, "r²SCAN": 13}, "largest_force_ev_per_angstrom": 0.046, "relaxed_positions_of_atoms_that_moved_over_0.15_angstrom": {"La2": [5.88, 1.04, 4.41], "La3": [3.22, 11.32, 7.18], "La4": [6.46, 5.88, 11.72], "La5": [8.63, 8.48, 9.11], "La9": [9.46, 1.54, 6.5], "La11": [9.34, 8.52, 0.74], "La12": [8.56, 9.1, 4.77], "La14": [6.1, 10.84, 12.94], "La16": [0.69, 8.97, 9.94], "La17": [8.36, 2.35, 0.67], "La18": [0.48, 9.56, 3.8], "La19": [9.59, 4.3, 9.52], "O23": [4.37, 1.87, 8.56], "O25": [10.02, 10.6, 3.85], "O26": [8.08, 2.88, 8.11], "O27": [0.95, 5.07, 11.96], "O28": [10.94, 6.17, 10.31], "O29": [3.2, 9.44, 10.62], "O31": [0.98, 11.08, 5.68], "O32": [3.81, 4.77, 9.07], "O33": [5.41, 11.16, 6.46], "O34": [7.84, -0.13, 8.14], "O36": [10.84, 2.87, 7.88], "O39": [1.23, 7.61, 6.64], "O42": [7.76, 11.28, 5.7], "O43": [10.27, 9.47, 10.51], "O44": [6.22, 7.83, 4.2], "O47": [5.4, 8.18, 1.53], "O48": [3.47, 6.29, 6.51], "O49": [8.67, 0.15, 1.73], "O50": [10.29, 11.16, 7.15], "O52": [2.2, 11.48, 3.21], "O55": [1.28, 10.99, 11.33], "O56": [3.61, 10.44, 1.17], "O57": [4.84, 10.74, 3.35], "O58": [7.93, 4.3, 11.01], "O59": [1.0, 1.51, 6.87], "O60": [7.06, 2.59, 5.7], "O64": [10.99, -0.97, 1.16], "O65": [0.77, 6.9, 3.41], "O66": [4.89, 3.23, 0.23], "O67": [7.09, 9.12, 7.11], "O69": [10.99, 1.22, 2.56], "O70": [9.12, 3.0, 2.93], "O73": [1.08, 10.74, 8.26], "O75": [3.99, 6.35, 11.16], "O76": [10.82, 8.16, 8.12], "O77": [10.79, 8.5, 5.51], "O78": [5.15, 7.19, 8.95], "O79": [3.56, 8.85, 7.3], "O80": [7.96, 7.47, 10.99], "O81": [2.54, 7.1, 8.92], "O82": [3.81, 1.54, 5.5], "O85": [7.37, 10.33, 10.8], "O86": [6.22, 4.72, 7.18], "O87": [11.2, 2.71, 4.72], "O90": [0.99, 7.72, 11.98], "Si94": [0.22, 11.45, 7.09], "Si97": [10.15, -0.17, 2.28], "Si98": [6.87, 10.73, 6.96], "Si99": [7.37, 3.64, 6.91], "Si102": [3.91, 6.3, 9.55], "Si104": [2.72, 7.46, 7.31], "Si105": [0.03, 6.44, 11.8], "Si107": [3.35, 10.43, 2.81], "Si109": [2.86, 10.81, 11.41], "Mg111": [4.43, 9.02, 9.17]}}, {"charge": "+1", "unpaired_electrons": 1, "carriers": "on or beside the defect", "formation_energy_in_r2scan_ev": -2.65, "correction_included_in_hse06_ev": 0.22, "bonds_of_the_added_Mg": "O at 1.99, O at 1.99, O at 2.08, La at 3.64 Å", "atoms_with_most_spin": [{"atom": "Mg111", "spin": 0.39}, {"atom": "La14", "spin": 0.18, "from_the_added_atom_angstrom": 3.6, "bonds": "O at 2.40, O at 2.42, O at 2.44, O at 2.53, O at 2.53, O at 2.82, O at 2.97, O at 2.99, Mg at 3.64 Å"}], "other_minima": [{"uncorrected_energy_over_this_in_hse06_ev": -0.09, "unpaired_electrons": 1, "carriers": "some trapped elsewhere in the film"}], "unpaired_electrons_tried_in_either_method": [1], "starts": {"HSE06": 3, "r²SCAN": 21}, "largest_force_ev_per_angstrom": 0.038, "relaxed_positions_of_atoms_that_moved_over_0.15_angstrom": {"La2": [6.38, 0.86, 4.24], "La4": [6.4, 5.8, 11.76], "La5": [8.64, 8.5, 9.2], "La8": [7.69, 4.83, 3.81], "La9": [9.79, 1.54, 6.41], "La11": [9.28, 8.46, 0.87], "La14": [5.94, 10.76, 12.85], "La15": [1.02, 5.36, 5.36], "La16": [0.72, 9.08, 10.03], "La17": [8.45, 2.29, 0.78], "La20": [11.32, 0.71, 10.85], "O25": [10.14, 10.28, 3.25], "O26": [8.1, 2.62, 7.86], "O27": [1.0, 5.07, 12.16], "O28": [10.92, 5.92, 10.31], "O29": [3.05, 9.52, 10.87], "O30": [4.55, 10.87, 8.94], "O31": [0.93, 11.04, 5.81], "O34": [7.9, -0.47, 8.4], "O35": [0.2, 3.43, 2.48], "O37": [6.4, 0.88, 10.21], "O39": [1.19, 7.76, 6.58], "O40": [7.17, 6.53, 2.19], "O42": [8.07, 11.23, 5.87], "O43": [10.27, 9.42, 10.72], "O44": [6.21, 7.93, 4.26], "O45": [10.06, 7.62, 3.09], "O47": [5.19, 8.26, 1.68], "O49": [8.26, 0.25, 2.84], "O50": [10.42, 11.18, 7.55], "O51": [1.72, 3.94, 7.28], "O52": [1.96, 11.45, 3.34], "O55": [1.13, 11.08, 11.53], "O56": [3.52, 10.76, 1.3], "O57": [4.64, 10.84, 3.57], "O59": [0.88, 1.56, 6.88], "O60": [7.11, 2.74, 5.4], "O61": [6.12, 1.37, 1.55], "O62": [10.67, 6.16, 6.5], "O63": [3.81, 0.68, 10.73], "O64": [10.26, 0.56, 1.18], "O67": [7.2, 9.05, 7.03], "O69": [10.62, 1.26, 3.75], "O70": [9.12, 3.1, 2.96], "O71": [10.6, 3.16, 11.62], "O73": [1.33, 10.81, 8.35], "O75": [3.99, 6.58, 11.08], "O76": [10.86, 8.16, 8.25], "O77": [10.64, 8.64, 5.66], "O78": [5.13, 7.32, 8.86], "O80": [7.98, 7.46, 11.1], "O82": [3.7, 1.56, 5.63], "O83": [9.02, 1.29, 10.21], "O85": [7.69, 10.58, 11.21], "O87": [11.39, 3.1, 4.99], "O89": [10.47, 4.99, 3.7], "Si96": [6.4, 7.88, 2.66], "Si97": [9.89, 0.19, 2.71], "Si100": [7.88, 0.19, 9.92], "Si101": [11.23, 7.69, 6.79], "Si105": [0.0, 6.34, 11.79], "Si106": [10.93, 6.28, 2.84], "Si107": [3.21, 10.53, 2.9], "Si109": [2.72, 10.94, 11.55], "Si110": [10.65, 3.08, 3.52], "Mg111": [4.71, 9.11, 9.84]}}, {"charge": "0", "unpaired_electrons": 0, "carriers": "some trapped elsewhere in the film", "lowest_of_the_charges_tried_at_fermi_levels": "above 4.90 eV", "formation_energy_in_r2scan_ev": 1.31, "correction_included_in_hse06_ev": 0.25, "bonds_of_the_added_Mg": "O at 2.01, O at 2.01, O at 2.04, O at 2.05 Å", "shortest_new_or_shortened_unbridged_contacts_between_the_films_cations": ["La17–Si100 at 3.11 Å"], "trapped_pairs": [{"what": "a pair of electrons", "mainly_on": [{"atom": "Si100", "share": 0.43, "from_the_added_atom_angstrom": 3.4, "bonds": "O at 1.65, O at 1.68, O at 1.68, La at 3.11 Å"}, {"atom": "La17", "share": 0.11, "from_the_added_atom_angstrom": 6.3, "bonds": "O at 2.30, O at 2.41, O at 2.47, O at 2.57, O at 2.58, O at 2.72, Si at 3.11 Å"}]}], "other_minima": [{"uncorrected_energy_over_this_in_hse06_ev": 0.75, "unpaired_electrons": 0, "carriers": "on or beside the defect"}, {"uncorrected_energy_over_this_in_hse06_ev": 1.11, "unpaired_electrons": 0, "carriers": "on or beside the defect"}, {"uncorrected_energy_over_this_in_hse06_ev": 1.3, "unpaired_electrons": 0, "carriers": "on or beside the defect"}], "unpaired_electrons_tried_in_either_method": [0, 2], "starts": {"HSE06": 4, "r²SCAN": 45}, "largest_force_ev_per_angstrom": 0.01, "relaxed_positions_of_atoms_that_moved_over_0.15_angstrom": {"La1": [3.26, 7.32, 1.52], "La2": [5.89, 1.26, 4.61], "La3": [3.23, 10.97, 7.04], "La4": [6.6, 6.12, 11.38], "La5": [8.94, 8.85, 8.93], "La7": [3.0, 3.32, 10.64], "La8": [7.87, 5.06, 3.68], "La9": [8.87, 1.14, 7.61], "La10": [5.62, 6.93, 5.98], "La11": [9.46, 8.5, 0.69], "La12": [8.62, 9.11, 4.63], "La13": [1.67, 1.63, 4.58], "La14": [6.17, 11.1, 13.33], "La16": [0.95, 9.0, 10.08], "La17": [8.33, 2.54, 0.84], "La19": [9.74, 4.53, 9.56], "La20": [11.43, 0.45, 10.78], "O21": [3.64, 5.61, 2.88], "O22": [8.57, 4.45, 6.21], "O23": [4.13, 1.96, 8.63], "O24": [2.7, 3.87, 4.65], "O26": [8.04, 3.34, 8.48], "O28": [10.99, 6.45, 10.37], "O29": [3.43, 9.47, 11.09], "O30": [4.45, 10.86, 8.99], "O32": [3.87, 4.94, 9.05], "O33": [5.4, 11.17, 6.44], "O34": [7.71, -1.0, 8.01], "O35": [0.06, 3.91, 2.29], "O36": [10.69, 2.75, 8.09], "O37": [6.5, 1.13, 9.54], "O40": [7.83, 6.61, 1.77], "O41": [8.7, 6.38, 8.12], "O42": [7.79, 11.23, 5.68], "O44": [6.3, 7.26, 3.78], "O47": [5.58, 7.87, 1.21], "O49": [8.57, 0.29, 2.35], "O52": [2.07, 11.4, 3.5], "O55": [1.42, 11.04, 11.48], "O56": [3.67, 10.82, 1.44], "O57": [4.78, 10.89, 3.66], "O58": [8.15, 4.52, 11.14], "O59": [0.81, 1.46, 6.98], "O60": [6.89, 2.47, 6.34], "O61": [6.24, 1.63, 2.01], "O63": [4.13, 0.67, 10.86], "O64": [10.6, -0.71, 1.01], "O65": [0.84, 6.96, 3.44], "O66": [4.97, 3.18, 0.17], "O67": [6.85, 8.87, 6.34], "O68": [8.29, 6.81, 5.47], "O70": [9.14, 3.12, 3.04], "O72": [5.28, 4.51, 4.74], "O73": [1.21, 10.82, 8.5], "O74": [6.6, 4.14, 1.89], "O75": [3.58, 6.22, 11.24], "O78": [5.17, 7.38, 9.52], "O80": [8.05, 7.81, 10.77], "O82": [3.76, 1.47, 5.61], "O83": [9.05, 0.52, 9.91], "O84": [4.28, 3.02, 2.82], "O85": [6.63, 10.43, 11.02], "O86": [6.15, 4.91, 7.23], "O87": [11.42, 2.93, 4.68], "O88": [2.87, 9.02, 3.2], "O90": [1.11, 7.7, 12.11], "Si92": [5.45, 3.01, 1.67], "Si95": [4.92, 0.78, 9.4], "Si96": [6.74, 7.7, 2.31], "Si97": [10.14, -0.06, 2.43], "Si98": [6.8, 10.44, 6.71], "Si99": [7.31, 3.81, 7.14], "Si100": [7.56, 0.4, 10.61], "Si102": [3.84, 6.44, 9.67], "Si105": [0.09, 6.49, 11.83], "Si107": [3.35, 10.54, 3.03], "Si108": [3.99, 4.35, 3.76], "Si109": [3.0, 10.93, 11.63], "Mg111": [5.18, 9.34, 10.09]}}]}